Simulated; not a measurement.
{"formula": "Hf2MoO6", "space_group": "P-1", "property": "surface energy and band edges", "of": {"face": "(0 1 2)", "termination": "O, with O at 0.17 Å and Hf2MoO2 at 1.17 Å beneath it as cut"}, "method": {"name": "r²SCAN+U (U = 2.7 eV on Mo) on a slab, with HSE06 for the band edges that are marked so", "program": "dft", "known_error": "Magnets with a gap are untested, and on ten faces of other crystals ionisation energies were on average 0.8 eV too low in r²SCAN and 0.4 eV off in HSE06, and up to 1.7 and 1.1 too low. No slab in those tests had a U."}, "notes": ["The slab was started in the crystal's magnetic order, and no other was tried at the face.", "The band edges are the crystal's own, and leave out the face's states in the gap.", "The moments are sizes, for each element's outermost atoms, however deep those lie. Each is within a sphere whose radius is about 0.4 of its atom's shortest bond, so a change in that bond at the face changes the value by that alone.", "The cut breaks 6.2 Hf–O (2.16 Å) and 6.2 Mo–O (2.02 Å) bonds per nm², for the two new faces together.", "In the slab's middle, the orbitals that have a U started from the crystal's own filling. Near its faces they went on from a thinner slab's, which had started from that too. The free atoms were slightly shaken. The outer ions' other fillings weren't searched, and one may lie lower.", "The slab is bare and stoichiometric. A learned potential (PET-OMat) chose its cut and starting positions, from which r²SCAN+U relaxed it, with its middle held. A reconstruction may have been missed.", "The values leave out spin–orbit coupling.", "The remaining notes are on the crystal's structure and ground state.", "The gap in r²SCAN+U may be too narrow, but a U on Mo or W can also open a gap in a crystal that is really a metal.", "r²SCAN+U can choose the wrong magnetic order, or give one to a crystal that really has none."], "caution": "Some of these results are doubtful; see the notes after them.", "structure": {"cell": {"a": 3.314, "b": 4.043, "c": 7.915, "alpha": 75.58, "beta": 78.78, "gamma": 89.8}, "sites": [["Hf", "2i", 0.3222, 0.328, 0.3442], ["Mo", "1a", 0, 0, 0], ["O", "2i", 0.1175, 0.7941, 0.7888], ["O", "2i", 0.266, 0.7556, 0.4641], ["O", "2i", 0.4236, 0.7302, 0.1182]], "relaxed_in": "r²SCAN+U (U = 2.7 eV on Mo)", "starting_structure": "a calculated one from the Alexandria database", "slab": {"atoms": 54, "thickness_A": 18.8, "surface_cell": {"a": 3.31, "b": 9.81, "gamma": 98.9}}}, "values": {"surface_energy_J_per_m2": 1.22, "ionisation_energy_eV": 6.36, "electron_affinity_eV": 4.82, "ionisation_energy_hse06_eV": 6.38, "electron_affinity_hse06_eV": 4.55, "gap_at_face_eV": 1.32, "filled_surface_states_above_valence_top_eV": 0.22, "tensile_surface_stress_averaged_over_directions_N_per_m": 3.1, "outer_atoms_move_out_from_slab_middle_A": {"O": -0.1}, "moment_within_spheres_of_topmost_atoms_μB": {"Mo": 1.08}, "their_moment_within_spheres_in_the_crystal_μB": {"Mo": 1.15}}, "ground_state": {"method": "r²SCAN+U", "program": "dft", "energy_above_hull_meV_per_atom": 76, "magnetic_order": "ferromagnetic", "kind_of_order_is_decided_in_this_method": false}, "notes_on_the_results": {"notes": ["In HSE06 the crystal and the slab may have their open shells in different states, so its band edges are less sure.", "The remaining notes are on the crystal's structure and ground state.", "The magnetic order is undecided, since the lowest states are too close to rank with confidence.", "The gap depends on the order: in r²SCAN+U and on the same k-points, another state, with opposed spins and no net moment, has a gap that is 0.16 eV wider.", "A U works against bonds between atoms of Mo or W, and favours moments in their place. In this crystal, atoms of Mo or W have moments, and their polyhedra share edges or faces. Not all such neighbours really bond. But if these do, their moments, their couplings and the gap may be false, and a form with shorter bonds may be more stable. An oxide may also seem much more stable than it is: of 36 with such moments, the U lowered the energy above the hull in 28, and by over 100 meV per atom in 11."]}, "run_times": {"this_property": ["The learned potential PET-OMat, first guess at the structure, which DFT may not use (9 atoms): 8 s on 4 vCPUs (AMD EPYC).", "The learned potential PET-OMat, screening and relaxations of candidate slabs, 3 runs (at most 96 atoms): from 71 s (1 face) to 2.7 min (13 faces) on 16 vCPUs, summing to 5.7 min.", "r²SCAN+U relaxation in a fixed cell, 11 runs (spin-polarised): from 17 s (9 atoms, 147 k-points, 6 steps) to 4.3 min (54 atoms, 21 k-points, cell with vacuum, 6 steps) on 16 vCPUs (AMD EPYC), summing to 16 min.", "r²SCAN+U single point, 3 runs (9 atoms, spin-polarised): from 11 s (147 k-points) to 13 s (168 k-points) on 4 vCPUs (AMD EPYC), summing to 37 s.", "r²SCAN+U single point, 11 runs (spin-polarised): from 13 s (9 atoms, 324 k-points) to 2.0 min (54 atoms, 27 k-points, cell with vacuum) on 16 vCPUs (AMD EPYC), summing to 9.3 min.", "r²SCAN+U single point with band energies, 3 runs (spin-polarised, cell with vacuum): from 2.7 min (45 atoms, 36 k-points, bands at 38 k-points) to 3.2 min (54 atoms, 21 k-points, bands at 29 k-points) on 16 vCPUs (AMD EPYC), summing to 9.1 min.", "r²SCAN+U single point with band energies (9 atoms, 96 k-points, bands at 1 k-point, spin-polarised): 9 s on 4 vCPUs (AMD EPYC).", "HSE06 single point with band energies, 2 runs (9 atoms, 96 k-points, bands at 3 k-points, spin-polarised): 34 to 35 s each on 16 vCPUs (AMD EPYC).", "PBEsol+U single point, 2 runs (9 atoms, 32 k-points, spin-polarised): 6 s each on 4 vCPUs (AMD EPYC).", "PBEsol+U search for the lowest filling of the orbitals (9 atoms, 32 k-points, spin-polarised, light settings): 17 s on 4 vCPUs (AMD EPYC).", "HSE06 single point, 3 runs (spin-polarised, cell with vacuum): from 30 min (27 atoms, 15 k-points) to 52 min (36 atoms, 10 k-points) on 16 vCPUs (AMD EPYC), summing to 1.9 h.", "Together these used 42 vCPU-hours.", "These runs were for 3 cuts of its faces together."]}}